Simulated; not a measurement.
{"formula": "YScInAl", "space_group": "F-43m", "property": "relaxed structure and formation energy", "method": {"name": "r²SCAN", "program": "dft", "known_error": "On alloys and other crystals with few anions or none in our tests, it missed measured formation enthalpies by 0.05 eV per atom and volumes by 1.5% on average. Its competing phases and elements may have used any of our builds. Put on one zero, their energies agreed within 0.13 meV per atom in nine of ten, but about one magnetic run in fifty ended in another state."}, "notes": ["A learned potential took the relaxation's first steps, and DFT finished it. No distortion of lower symmetry was looked for, except any that an order of spins or orbitals brings, so the crystal may be unstable against one.", "The hull is built from a list of measured and predicted phases of these elements, in the same method. Most of those were relaxed by a learned potential and then loosely by DFT, which in a few left the potential's cell as it was.", "In our tests the cohesive energies of 22 transition metals missed by 0.4 eV per atom on average, and a compound carries its elements' errors in proportion.", "The states at the Fermi level are averaged over about 0.1 eV.", "Our list of phases has no other structure of this formula, so none was compared."], "values": {"formation_energy_eV_per_atom": -0.464, "energy_above_hull_meV_per_atom": 95, "cohesive_energy_eV_per_atom": 4.0, "band_gap_eV": 0.0, "states_at_fermi_level_per_eV_per_atom": 0.45, "unenhanced_sommerfeld_coefficient_mJ_per_K2_per_mol_of_atoms": 1.07, "density_g_per_cm3": 5.0, "volume_Å3_per_atom": 22.9, "magnetic_order": "none", "dimensions_of_bonding": 3, "is_polar": false, "nearest_neighbours_Å": {"Sc–In": 3.1, "Y–Al": 3.1, "Y–In": 3.1}, "neighbours": {"Y": "4 In at 3.10 Å, 4 Al at 3.10 Å and 6 Sc at 3.58 Å", "Sc": "4 In at 3.10 Å, 4 Al at 3.10 Å and 6 Y at 3.58 Å", "In": "4 Y at 3.10 Å and 4 Sc at 3.10 Å", "Al": "4 Y at 3.10 Å and 4 Sc at 3.10 Å"}, "shortest_distances_of_other_pairs_Å": {"In–Al": 3.58}, "lowest_mixture_of_other_formulas": [{"formula": "Y2Sc3In4", "space_group": "Pnma", "share_of_atoms": 0.45, "formation_energy_eV_per_atom": -0.575, "structure_is_by_analogy": true}, {"formula": "YAl2", "space_group": "Fd-3m", "share_of_atoms": 0.225, "formation_energy_eV_per_atom": -0.581, "structure_is_from": "the Materials Project"}, {"formula": "ScAl", "space_group": "Pbam", "share_of_atoms": 0.2, "formation_energy_eV_per_atom": -0.479, "structure_is_from": "OQMD"}, {"formula": "Y3In2", "space_group": "I4/mcm", "share_of_atoms": 0.125, "formation_energy_eV_per_atom": -0.592, "structure_is_by_analogy": true}], "energy_above_that_mixture_meV_per_atom": 95}, "structure": {"cell": {"a": 7.156}, "sites": [["Y", "4a", 0, 0, 0], ["Sc", "4b", 0.5, 0.5, 0.5], ["In", "4c", 0.25, 0.25, 0.25], ["Al", "4d", 0.75, 0.75, 0.75]], "relaxed_in": "r²SCAN", "before_relaxation": {"source": "a calculated one from the Alexandria database", "space_group": "F-43m", "cell": {"a": 7.179}, "sites": [["Y", "4a", 0, 0, 0], ["Sc", "4b", 0.5, 0.5, 0.5], ["In", "4c", 0.25, 0.25, 0.25], ["Al", "4d", 0.75, 0.75, 0.75]]}}, "notes_on_the_results": {"notes": ["The formation energy is relative to hcp Y (ferromagnetic in r²SCAN, unlike the real metal; the moments lower that metal by about 40 meV per Y atom), hcp Sc (ferromagnetic in r²SCAN, unlike the real metal; the moments lower that metal by about 40 meV per Sc atom), tetragonal In and fcc Al.", "No lower state came from starting with parallel or opposed spins."]}, "run_times": {"relaxation_and_ground_state": ["The learned potential PET-MAD, first guess at the structure, which DFT may not use (4 atoms): 5 s on 4 vCPUs (AMD EPYC).", "r²SCAN single point, 9 runs: from 4 s (4 atoms, 432 k-points, light settings) to 30 s (8 atoms, 256 k-points, spin-polarised, light settings) on 4 vCPUs (Intel Xeon), summing to 91 s.", "r²SCAN relaxation, 2 runs (4 atoms, 4 steps): 8 s (432 k-points) and 16 s (13×13×13 k-mesh) on 4 vCPUs (Intel Xeon).", "r²SCAN single point with band energies (4 atoms, 8×8×8 k-mesh, bands at 96 k-points): 8 s on 4 vCPUs (Intel Xeon).", "Together these used 8.5 vCPU-minutes."]}}